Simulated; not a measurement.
{"series": "A radical breaks one of a surface atom's bonds (the etchant: H; the surface: Si₀.₅Ge₀.₅(100)-(2×1), with one H on each dimer atom; the site: 6; the atom's end groups at first: H; the atom that the radical attacks: the reacting one; the kind of bond: one to the solid; the earlier steps' gas: H₂)", "what_changes": "the number of earlier steps on that atom, and where an atom has unlike bonds the one that breaks", "about": "These values are gathered from the members' own records, and the series may have further members that aren't given here. A pair of members is compared in the methods that have both. The methods disagree on it if two put it in opposite orders, each by more than any stated margin, and it's otherwise too close to tell if one is within that margin. Signs are counted likewise. A percentage is null where the mean size is within the margin. Agreement between methods doesn't show that they're right.", "quantities": [{"quantity": "the largest rise on the whole way from the reactants to the products, any desorption included, in eV", "methods_and_checks": [{"for": ["0, (*GeH)(*Si)₂SiH, bond to *GeH (a dimer bond)", "0, (*GeH)(*Si)₂SiH, bond to *Si (a back bond)", "1, (*Si)₂SiH₂, bond to *Si (a back bond)"], "about": "Plane-wave PAW DFT on slabs in VASP 6.6.1, with no zero-point terms. A learned potential proposed the structures, r²SCAN+rVV10 converged them, and any other method is a single point on those. For five abstractions of H from silanes and germane by H or Br atoms in the gas, whose measured activation energies are 0.03 to 0.22 eV, r²SCAN+rVV10 and HSE06-D3(BJ) gave no barrier, and CCSD(T) on r²SCAN+rVV10's paths was 67% too low, so all missed our mark. The highest step of one atom's removal didn't predict the measured activation energies of eight whole etches of Si and SiO₂, and missed our mark. Three of those, all by halogens or their atoms, had a stage for which no path to a stable product was found, and the other five were off by 0.8 eV on average (about 80%). These checks, and any counts of repeated searches, are from calculations in our DFT code, another code. The quickest 26 of 28 steps that were searched afresh in both codes had the same sort of outcome, though in one a search found only a part of the path. Their r²SCAN+rVV10 barriers and other energies differed by a mean 0.018 eV (under 2%), and by at most 0.05 eV but for two reaction energies (0.13 and 0.28 eV), whose searches probably found different products. The other 2 weren't compared. RPBE has no dispersion term, so can put a state that dispersion binds, as it does a large adsorbed molecule, far too high. The methods' agreement is therefore also counted without it. A value “on a cluster” is a hybrid's on the slab, corrected to the named method on a cluster that is cut from it, and so isn't independent of that hybrid's."}, {"for": ["2, (*Si)SiH₃, bond to *Si (a back bond)"], "about": "Plane-wave PAW DFT on slabs in VASP 6.6.1, with no zero-point terms. A learned potential proposed the structures, r²SCAN+rVV10 converged them, and any other method is a single point on those. For five abstractions of H from silanes and germane by H or Br atoms in the gas, whose measured activation energies are 0.03 to 0.22 eV, r²SCAN+rVV10 and HSE06-D3(BJ) gave no barrier, and CCSD(T) on r²SCAN+rVV10's paths was 67% too low, so all missed our mark. The highest step of one atom's removal didn't predict the measured activation energies of eight whole etches of Si and SiO₂, and missed our mark. Three of those, all by halogens or their atoms, had a stage for which no path to a stable product was found, and the other five were off by 0.8 eV on average (about 80%). These checks, and any counts of repeated searches, are from calculations in our DFT code, another code. The quickest 26 of 28 steps that were searched afresh in both codes had the same sort of outcome, though in one a search found only a part of the path. Their r²SCAN+rVV10 barriers and other energies differed by a mean 0.018 eV (under 2%), and by at most 0.05 eV but for two reaction energies (0.13 and 0.28 eV), whose searches probably found different products. The other 2 weren't compared. RPBE has no dispersion term, so can put a state that dispersion binds, as it does a large adsorbed molecule, far too high. The methods' agreement is therefore also counted without it."}], "members": [{"member": "0, (*GeH)(*Si)₂SiH, bond to *GeH (a dimer bond)", "note": "No saddle was found. Its own record lists a doubt. Its path was found by leading the etchant in along one line, and a free one may react elsewhere first.", "r²SCAN+rVV10": 0.0}, {"member": "0, (*GeH)(*Si)₂SiH, bond to *Si (a back bond)", "note": "No saddle was found. Its own record lists a doubt. A search for the etchant's first reaction there has a record of its own. Its path was found by leading the etchant in along one line, and a free one may react elsewhere first.", "r²SCAN+rVV10": 0.0}, {"member": "1, (*Si)₂SiH₂, bond to *Si (a back bond)", "note": "No saddle was found. Its own record lists a doubt. A search for the etchant's first reaction there has a record of its own. Its path was found by leading the etchant in along one line, and a free one may react elsewhere first.", "r²SCAN+rVV10": 0.0}, {"member": "2, (*Si)SiH₃, bond to *Si (a back bond)", "note": "No saddle was found. Its own record lists a doubt. Earlier steps left its group in a pit, and the value includes the relief of any strain there.", "r²SCAN+rVV10": 0.25, "HSE06-D3(BJ)": 0.37, "rev-vdW-DF2": 0.29, "RPBE": 0.0}]}, {"quantity": "the reaction energy, in eV", "methods_and_checks": [{"for": ["0, (*GeH)(*Si)₂SiH, bond to *GeH (a dimer bond)", "0, (*GeH)(*Si)₂SiH, bond to *Si (a back bond)", "1, (*Si)₂SiH₂, bond to *Si (a back bond)"], "about": "Plane-wave PAW DFT on slabs in VASP 6.6.1, with no zero-point terms. A learned potential proposed the structures, r²SCAN+rVV10 converged them, and any other method is a single point on those. For five abstractions of H from silanes and germane by H or Br atoms in the gas, whose measured activation energies are 0.03 to 0.22 eV, r²SCAN+rVV10 and HSE06-D3(BJ) gave no barrier, and CCSD(T) on r²SCAN+rVV10's paths was 67% too low, so all missed our mark. The highest step of one atom's removal didn't predict the measured activation energies of eight whole etches of Si and SiO₂, and missed our mark. Three of those, all by halogens or their atoms, had a stage for which no path to a stable product was found, and the other five were off by 0.8 eV on average (about 80%). These checks, and any counts of repeated searches, are from calculations in our DFT code, another code. The quickest 26 of 28 steps that were searched afresh in both codes had the same sort of outcome, though in one a search found only a part of the path. Their r²SCAN+rVV10 barriers and other energies differed by a mean 0.018 eV (under 2%), and by at most 0.05 eV but for two reaction energies (0.13 and 0.28 eV), whose searches probably found different products. The other 2 weren't compared. RPBE has no dispersion term, so can put a state that dispersion binds, as it does a large adsorbed molecule, far too high. The methods' agreement is therefore also counted without it. A value “on a cluster” is a hybrid's on the slab, corrected to the named method on a cluster that is cut from it, and so isn't independent of that hybrid's."}, {"for": ["2, (*Si)SiH₃, bond to *Si (a back bond)"], "about": "Plane-wave PAW DFT on slabs in VASP 6.6.1, with no zero-point terms. A learned potential proposed the structures, r²SCAN+rVV10 converged them, and any other method is a single point on those. For five abstractions of H from silanes and germane by H or Br atoms in the gas, whose measured activation energies are 0.03 to 0.22 eV, r²SCAN+rVV10 and HSE06-D3(BJ) gave no barrier, and CCSD(T) on r²SCAN+rVV10's paths was 67% too low, so all missed our mark. The highest step of one atom's removal didn't predict the measured activation energies of eight whole etches of Si and SiO₂, and missed our mark. Three of those, all by halogens or their atoms, had a stage for which no path to a stable product was found, and the other five were off by 0.8 eV on average (about 80%). These checks, and any counts of repeated searches, are from calculations in our DFT code, another code. The quickest 26 of 28 steps that were searched afresh in both codes had the same sort of outcome, though in one a search found only a part of the path. Their r²SCAN+rVV10 barriers and other energies differed by a mean 0.018 eV (under 2%), and by at most 0.05 eV but for two reaction energies (0.13 and 0.28 eV), whose searches probably found different products. The other 2 weren't compared. RPBE has no dispersion term, so can put a state that dispersion binds, as it does a large adsorbed molecule, far too high. The methods' agreement is therefore also counted without it."}], "members": [{"member": "0, (*GeH)(*Si)₂SiH, bond to *GeH (a dimer bond)", "note": "Its own record lists a doubt.", "r²SCAN+rVV10": -1.49, "HSE06-D3(BJ)": -1.42, "rev-vdW-DF2": -1.56, "RPBE": -1.32, "ωB97M-V on a cluster": -1.54}, {"member": "0, (*GeH)(*Si)₂SiH, bond to *Si (a back bond)", "note": "Its own record lists a doubt. A search for the etchant's first reaction there has a record of its own.", "r²SCAN+rVV10": -1.02, "HSE06-D3(BJ)": -0.96, "rev-vdW-DF2": -1.11, "RPBE": -0.91, "ωB97M-V on a cluster": -1.01}, {"member": "1, (*Si)₂SiH₂, bond to *Si (a back bond)", "note": "Its own record lists a doubt. A search for the etchant's first reaction there has a record of its own.", "r²SCAN+rVV10": -1.07, "CCSD(T) on a cluster": -1.05, "HSE06-D3(BJ)": -1.02, "rev-vdW-DF2": -1.17, "RPBE": -0.99, "ωB97M-V on a cluster": -1.08}, {"member": "2, (*Si)SiH₃, bond to *Si (a back bond)", "note": "Its own record lists a doubt. Earlier steps left its group in a pit, and the value includes the relief of any strain there.", "r²SCAN+rVV10": -1.32, "HSE06-D3(BJ)": -1.09, "rev-vdW-DF2": -1.38, "RPBE": -1.86}], "agreement": {"margin": 0.03, "all methods but RPBE and ωB97M-V on a cluster and CCSD(T) on a cluster": {"on_each_member's_sign": {"agree": 4, "disagree": 0}, "on_each_pair's_order": {"agree": 6, "disagree": 0}}, "all methods": {"on_each_member's_sign": {"agree": 4, "disagree": 0}, "on_each_pair's_order": {"agree": 5, "disagree": 1}}, "HSE06-D3(BJ) against r²SCAN+rVV10": {"on_each_member's_sign": {"agree": 4, "disagree": 0}, "on_each_pair's_order": {"agree": 6, "disagree": 0}, "mean_difference": 0.103, "mean_absolute_difference_as_percent_of_the_mean_size": 8.4, "mean_absolute_difference_in_changes_between_members_as_percent_of_their_mean_size": 33.1}, "rev-vdW-DF2 against r²SCAN+rVV10": {"on_each_member's_sign": {"agree": 4, "disagree": 0}, "on_each_pair's_order": {"agree": 6, "disagree": 0}, "mean_difference": -0.08, "mean_absolute_difference_as_percent_of_the_mean_size": 6.5, "mean_absolute_difference_in_changes_between_members_as_percent_of_their_mean_size": 8.4}, "RPBE against r²SCAN+rVV10": {"on_each_member's_sign": {"agree": 4, "disagree": 0}, "on_each_pair's_order": {"agree": 5, "disagree": 1}, "mean_difference": -0.045, "mean_absolute_difference_as_percent_of_the_mean_size": 18.4, "mean_absolute_difference_in_changes_between_members_as_percent_of_their_mean_size": 130.1}, "ωB97M-V on a cluster against r²SCAN+rVV10": {"on_each_member's_sign": {"agree": 3, "disagree": 0}, "on_each_pair's_order": {"agree": 3, "disagree": 0}, "mean_difference": -0.0167, "mean_absolute_difference_as_percent_of_the_mean_size": 2.0, "mean_absolute_difference_in_changes_between_members_as_percent_of_their_mean_size": 12.8}}}]}